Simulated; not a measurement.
{"formula": "Cs3Ce2PuSe6", "space_group": "C2/m", "property": "magnetic ground state among collinear orders", "method": {"name": "r²SCAN+rVV10", "program": "dft", "known_error": "On compounds of Ce, Yb and the actinides in our tests, it told rightly whether a magnet has a net moment or is an antiferromagnet in 29 of 41, and gave moments to 30 of 43 that have no magnetic order."}, "notes": ["The moments are spins alone, and a site's is that within a sphere whose radius is about 0.4 of its atom's shortest bond.", "A label such as Se1 counts that element's sites, in the structure's order.", "r²SCAN leaves the 4f electron of trivalent Ce at the Fermi level, which can make an insulator a metal. A partly filled 4f shell has several states in r²SCAN, and a calculation can end in one that is up to 0.1 eV per atom above the lowest.", "A partly filled 5f shell has several states in r²SCAN, and a calculation can end in one that is up to 0.1 eV per atom above the lowest, with another gap and another ranking of the magnetic orders.", "The moments on plutonium are the spins alone, without the orbital moment, which opposes the spin and is usually as large or larger. The real moments on plutonium, and their order, may be quite different, or they may vanish. With five 5f electrons plutonium's real moment is about 1 μB at most, and with six it is zero, so a larger spin here doesn't mean a larger real moment.", "r²SCAN puts the filled 5f levels of plutonium too high and the empty ones too low, so the real gap may be much wider than r²SCAN's.", "The moment on Ce is the spin alone, without the orbital moment, which opposes the spin and is usually larger."], "caution": "Some of these results are doubtful; see the notes after them.", "values": {"magnetic_order": "ferromagnetic", "kind_of_order_is_decided_in_this_method": false, "net_moment_μB_per_formula_unit": 7.0, "magnetisation_T": 0.2, "site_moments_μB": {"Ce": 1.02, "Pu": 4.83, "Se1": -0.04, "Se2": -0.04}, "list_of_orders": [{"order": "spins opposed in all of the Ce–Ce pairs at 4.37 Å, half at 4.39 Å, 2/3 of the Ce–Pu pairs at 4.38 Å and half at 8.68 Å", "energy_meV_per_magnetic_atom": -69}, {"order": "spins opposed in none of the Ce–Ce pairs at 4.37 Å, all at 4.39 Å, 2/3 of the Ce–Pu pairs at 4.38 Å and none at 8.68 Å", "energy_meV_per_magnetic_atom": -69}, {"order": "spins opposed in none of the Ce–Ce pairs at 4.37 Å, none at 4.39 Å, none of the Ce–Pu pairs at 4.38 Å and all at 8.68 Å", "energy_meV_per_magnetic_atom": -0.7}, {"order": "parallel spins", "energy_meV_per_magnetic_atom": 0}, {"order": "Ce opposed to Pu (spins opposed in none of the Ce–Ce pairs at 4.37 Å, none at 4.39 Å, all of the Ce–Pu pairs at 4.38 Å and all at 8.68 Å)", "energy_meV_per_magnetic_atom": 2.1}]}, "structure": {"cell": {"a": 7.577, "b": 13.18, "c": 8.678, "beta": 107.01}, "sites": [["Cs", "2a", 0, 0, 0], ["Cs", "4g", 0, 0.3321, 0], ["Ce", "4h", 0, 0.1665, 0.5], ["Pu", "2d", 0, 0.5, 0.5], ["Se", "4i", 0.2348, 0, 0.6908], ["Se", "8j", 0.2272, 0.335, 0.69]], "relaxed_in": "r²SCAN+rVV10", "starting_structure": "a calculated one from the Alexandria database"}, "ground_state": {"method": "r²SCAN+rVV10", "program": "dft", "energy_above_hull_meV_per_atom": 1}, "notes_on_the_results": {"notes": ["By their coarse meshes of k-points, the list's energies can be several meV off.", "The magnetic order is undecided, since the states that were compared may fill their orbitals differently. The values are for the one that ends lowest.", "This is the lowest state found from 11 collinear starts. The list's distances and energies, per Ce or Pu atom, are from rougher runs with fewer k-points, on the structure relaxed from parallel spins. With the full k-points, and relaxed only where that promised a gain, the best other state lies 1.4 meV per Ce or Pu atom higher. The list leaves out further states, from −24 up.", "The rougher runs and the final ones disagree by far more than their k-points explain, so they probably reached different fillings of the orbitals. So the differences from parallel spins in the list aren't couplings of the spins, and the order is in doubt.", "Its bands and formation energy have no values with spin–orbit coupling, since the further runs for that didn't find the crystal's gap again, even without the coupling.", "The sizes of their spin moments in μB with the coupling, and in brackets without it, are: Ce 1.01 (0.99), Pu 4.65 (4.86), net 6.83 (7.00) per formula unit."]}}